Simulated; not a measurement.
{"formula": "TaRu3", "space_group": "P-6m2", "property": "surface energy and work function", "of": {"face": "(0 0 0 1)", "terminations": ["Ru, with Ru at 2.08 Å and Ta at 4.45 Å beneath it as cut", "Ru, with Ta at 2.37 Å beneath it as cut"]}, "method": {"name": "r²SCAN on a slab", "program": "dft", "known_error": "In our r²SCAN tests, work functions were 0.2 eV too low on average and up to 0.7 (37 faces of 16 crystals), and five elements' mean surface energies within 21% of measurement; compounds' are untested."}, "notes": ["The surface stress is rough: in our test on one face of a metal, it went from 0.8 to 1.9 N/m with the mesh and the thickness.", "The cut breaks 45.7 Ru–Ru (2.62 Å) bonds per nm², for the two new faces together.", "The slab's two sides differ, so its energy and stress are their means, and any pair of numbers is in the order of the terminations.", "The slab is bare and stoichiometric. A learned potential (PET-OMat) chose its cut and starting positions, from which r²SCAN relaxed it, with its middle held. A reconstruction may have been missed, and no other thickness was tried.", "The values leave out spin–orbit coupling."], "caution": "The crystal's structure or ground state is in some doubt; see the notes after the results.", "values": {"mean_surface_energy_J_per_m2": 2.56, "work_function_eV": [4.74, 4.54], "mean_tensile_surface_stress_averaged_over_directions_N_per_m": 0.6, "outer_atoms_move_out_from_slab_middle_A": [{"Ru": -0.09}, {"Ru": -0.21}]}, "structure": {"cell": {"a": 2.754, "c": 8.909}, "sites": [["Ta", "1a", 0, 0, 0], ["Ru", "1b", 0, 0, 0.5], ["Ru", "2h", "1/3", "2/3", 0.2661]], "relaxed_in": "r²SCAN", "starting_structure": "an ordered model of a disordered alloy, made by putting other elements into a structure from the Materials Project or the Crystallography Open Database and relaxing it with the learned potential PET-OMat", "slab": {"atoms": 8, "thickness_A": 17.8, "surface_cell": {"a": 2.75, "b": 2.75, "gamma": 120.0}}}, "ground_state": {"method": "r²SCAN", "program": "dft", "energy_above_hull_meV_per_atom": 311, "magnetic_order": "none"}, "notes_on_the_results": {"notes": ["Another cut of this face gives 2.9 J/m², as the mean of its two sides.", "The remaining notes are on the crystal's structure and ground state.", "Another structure of this formula, one from the Materials Project in space group Pm-3m, lies 246 meV per atom below the crystal."]}, "run_times": {"this_property": ["The learned potential PET-OMat, first guess at the structure, which DFT may not use (4 atoms): 7 s on 4 vCPUs (Intel Xeon).", "The learned potential PET-OMat, screening and relaxations of candidate slabs, 3 runs (at most 112 atoms): from 38 s (1 face) to 2.9 min (13 faces) on 16 vCPUs, summing to 4.5 min.", "r²SCAN relaxation in a fixed cell, 2 runs (8 atoms, 196 k-points, cell with vacuum, 4 steps): 11 to 17 s each on 4 vCPUs (AMD EPYC).", "r²SCAN relaxation in a fixed cell, 3 runs (28 atoms, cell with vacuum): from 35 s (70 k-points, 5 steps) to 2.3 min (56 k-points, 7 steps) on 16 vCPUs (AMD EPYC), summing to 4.8 min.", "r²SCAN single point, 5 runs: from 12 s (4 atoms, 3,200 k-points) to 75 s (4 atoms, 3,480 k-points) on 4 vCPUs, summing to 3.1 min.", "r²SCAN single point, 3 runs (28 atoms, cell with vacuum): from 53 s (140 k-points) to 2.0 min (120 k-points) on 16 vCPUs (AMD EPYC), summing to 4.7 min.", "Together these used 4.0 vCPU-hours.", "These runs were for 5 cuts of its faces together."]}}